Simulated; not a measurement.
{"formula": "Rb2MoO2F4", "space_group": "Ama2", "property": "relaxed structure and formation energy", "method": {"name": "r²SCAN", "program": "dft", "known_error": "On oxides and halides in our tests, it missed measured formation enthalpies by 0.07 eV per atom and volumes by 1% on average. Its competing phases and elements may have used any of our builds. Put on one zero, their energies agreed within 0.13 meV per atom in nine of ten, but about one magnetic run in fifty ended in another state."}, "notes": ["A learned potential took the relaxation's first steps, and DFT finished it. No distortion of lower symmetry was looked for, except any that an order of spins or orbitals brings, so the crystal may be unstable against one.", "The hull is built from a list of measured and predicted phases of these elements, in the same method. Most of those were relaxed by a learned potential and then loosely by DFT, which in a few left the potential's cell as it was.", "In our tests the cohesive energies of 22 transition metals missed by 0.4 eV per atom on average, and a compound carries its elements' errors in proportion.", "A label such as Rb1 counts that element's sites, in the structure's order.", "The formation energy is relative to bcc Rb, bcc Mo, O₂ molecules and F₂ molecules.", "The relaxed crystal is itself among the listed phases, one from the Materials Project.", "In a wide-gap oxide of Ti, V, Nb, Ta, Mo or W, the gap in r²SCAN is typically 0 to 15% below the measured edge of absorption, by our tests."], "structure": {"cell": {"a": 7.06, "b": 14.106, "c": 6.044}, "sites": [["Rb", "4b", 0.25, 0.0475, 0], ["Rb", "4b", 0.25, 0.2282, 0.4877], ["Mo", "4b", 0.25, 0.385, 0.0106], ["O", "8c", 0.0619, 0.3839, 0.1918], ["F", "4b", 0.25, 0.018, 0.458], ["F", "4b", 0.25, 0.2475, 0.974], ["F", "8c", 0.0694, 0.378, 0.7449]], "relaxed_in": "r²SCAN", "before_relaxation": {"source": "a calculated one from the Materials Project", "space_group": "Ama2", "cell": {"a": 7.204, "b": 14.68, "c": 6.163}, "sites": [["Rb", "4b", 0.25, 0.0556, 0], ["Rb", "4b", 0.25, 0.2348, 0.489], ["Mo", "4b", 0.25, 0.3866, 0.0054], ["O", "8c", 0.0623, 0.3829, 0.1872], ["F", "4b", 0.25, 0.0172, 0.4599], ["F", "4b", 0.25, 0.2516, 0.9661], ["F", "8c", 0.0708, 0.3797, 0.7404]]}}, "values": {"formation_energy_eV_per_atom": -2.791, "energy_above_hull_meV_per_atom": 0, "cohesive_energy_eV_per_atom": 4.61, "band_gap_eV": 3.88, "gap_is_direct": false, "least_direct_gap_eV": 3.92, "density_g_per_cm3": 4.14, "volume_Å3_per_atom": 16.72, "magnetic_order": "none", "dimensions_of_bonding": 3, "is_polar": true, "nearest_neighbours_Å": {"Mo–O": 1.72, "Mo–F": 1.9, "Rb–F": 2.8}, "neighbours": {"Rb1": "7 F at 2.80 to 3.30 Å and 4 O (2 at 3.04 and 2 at 3.25 Å)", "Rb2": "9 F (7 at 2.92 to 3.12 and 2 at 3.55 Å) and 4 O (2 at 2.98 and 2 at 3.13 Å)", "Mo": "2 O at 1.72 Å (101° apart) and 4 F (1 at 1.90, 1 at 1.95 and 2 at 2.05 Å) [MoO₂F₄ octahedron, uneven bonds, angles 77 to 101°]", "O": "1 Mo at 1.72 Å and 4 Rb at 2.98 to 3.25 Å", "F1": "1 Mo at 1.90 Å and 3 Rb (1 at 2.80, 1 at 2.97 and 1 at 3.30 Å)", "F2": "1 Mo at 1.95 Å and 5 Rb (3 at 2.83 to 3.12 and 2 at 3.55 Å)", "F3": "1 Mo at 2.05 Å and 4 Rb at 2.90 to 3.09 Å"}, "shortest_distances_of_other_pairs_Å": {"Rb–Mo": 3.63, "Rb–Rb": 3.78}, "lowest_mixture_of_other_formulas": [{"formula": "RbMoO2F3", "space_group": "Imma", "share_of_atoms": 0.778, "formation_energy_eV_per_atom": -2.686, "structure_is_from": "OQMD"}, {"formula": "RbF", "space_group": "Fm-3m", "share_of_atoms": 0.222, "formation_energy_eV_per_atom": -2.87, "structure_is_from": "the Materials Project"}], "energy_above_that_mixture_meV_per_atom": -64}, "notes_on_the_results": {"notes": ["Another structure of this formula, one from the Materials Project in space group Cmc2_1, lies 1 meV per atom below the crystal, which counts as a tie, and has nearly the same volume.", "No moments survive from a start with parallel spins.", "The band gap is indirect, from the zone-boundary point k = (0, 1, 0) to the zone-boundary point k = (0, 0.5, 0.5). The least direct gap lies at the zone-boundary point k = (0, 1, 0). Here k is in the reciprocal axes of the conventional cell."]}, "run_times": {"relaxation_and_ground_state": ["r²SCAN single point, 2 runs (18 atoms): 27 s (144 k-points) and 28 s (36 k-points, spin-polarised) on 4 vCPUs.", "r²SCAN relaxation (18 atoms, 36 k-points, 5 steps): 26 s on 4 vCPUs (Intel Xeon).", "r²SCAN single point with band energies (18 atoms, 36 k-points, bands at 63 k-points): 8 s on 16 vCPUs (AMD EPYC).", "r²SCAN single point with band energies, 2 runs (18 atoms, 36 k-points): 23 s (bands at 11 k-points) and 32 s (bands at 30 k-points) on 4 vCPUs (Intel Xeon).", "Together these used 11 vCPU-minutes."]}}